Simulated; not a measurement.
{"material": "amorphous B₇₁N₂₉ at 2.458 g/cm³", "nominal_atomic_percent": {"B": 71.0, "N": 29.0}, "how_its_cells_were_made": "Learned potentials (NEPs) cooled 6 melts of about 100 atoms (starting temperature 3600 to 3900 K) at 8.2 to 33 K/ps, at the stated density. Of several coolings of each, the amorphous one of lowest energy was annealed by the learned potential PET-MAD. The amorphous ones were 4 from NEP89. VASP, in r²SCAN+rVV10 without spin, then relaxed each glass's atoms at 0 K. Springs hindered gas molecules from forming while it was hot. The density is an input. So fast a quench leaves far more dangling bonds than a real film has, and the composition may really crystallise or unmix.", "cell": "Number 4 of 4. One cell's values scatter about the glass's.", "atoms_in_the_cell": {"B": 71, "N": 29}, "structure": {"method": "A learned potential's quench, last relaxed in r²SCAN+rVV10 by our DFT code.", "cubic_cell_side_angstrom": 9.256, "positions_angstrom": {"B": [[1.58, 4.84, 6.73], [0.28, 5.17, 7.66], [5.71, 0.57, 7.76], [5.47, 4.38, 5.04], [7.88, 4.76, 4.6], [3.55, 2.32, 1.92], [2.48, 7.69, 6.1], [0.69, 1.8, 6.33], [7.17, 7.92, 8.44], [3.19, 5.15, 7.27], [4.95, 7.56, 7.27], [3.01, 5.28, 4.31], [2.09, 6.38, 0.64], [8.68, 7.39, 9.15], [5.33, 2.07, 3.78], [6.33, 8.99, 0.88], [0.69, 0.1, 3.88], [5.28, 8.56, 2.98], [7.18, 2.51, 5.69], [2.15, 6.64, 2.4], [0.87, 0.26, 5.63], [6.73, 9.19, 5.04], [7.94, 4.75, 7.14], [6.29, 6.74, 4.34], [2.28, 0.11, 4.3], [7.59, 7.56, 1.3], [8.31, 5.48, 8.67], [7.01, 0.88, 2.99], [2.12, 8.27, 7.86], [8.98, 2.44, 7.56], [1.68, 4.19, 3.78], [3.94, 0.25, 5.97], [1.67, 2.16, 0.13], [0.46, 2.87, 4.94], [2.82, 1.8, 4.24], [2.38, 2.01, 6.86], [9.08, 8.41, 6.57], [8.4, 5.85, 1.08], [4.72, 2.63, 6.39], [3.39, 6.93, 7.38], [4.22, 2.13, 8.82], [3.32, 5.73, 8.89], [0.56, 6.0, 9.23], [9.2, 8.23, 1.63], [0.5, 6.82, 3.09], [8.58, 0.74, 6.54], [2.27, 8.02, 1.31], [2.65, 5.98, 5.91], [3.01, 0.2, 8.65], [1.1, 2.82, 2.42], [7.86, 2.48, 3.23], [6.57, 5.6, 7.78], [3.72, 8.84, 0.85], [4.57, 4.22, 7.07], [8.46, 2.47, 0.72], [8.75, 0.84, 2.86], [0.79, 5.55, 1.81], [1.31, 5.37, 5.07], [1.14, 3.26, 6.62], [4.01, 4.96, 5.66], [8.89, 5.63, 5.98], [6.02, 2.58, 1.3], [4.82, 5.2, 0.13], [6.5, 3.05, 8.23], [7.75, 9.06, 1.91], [4.63, 6.22, 2.53], [9.1, 6.02, 4.43], [1.38, 8.19, 2.81], [1.15, 7.71, 9.18], [8.3, 7.33, 5.65], [6.8, 6.06, 1.41]], "N": [[2.79, 1.79, 8.36], [3.3, 5.95, 3.02], [5.35, 7.19, 3.38], [5.34, 2.03, 7.78], [1.56, 2.69, 3.96], [3.93, 2.18, 3.3], [6.49, 5.24, 4.5], [2.14, 2.27, 1.47], [5.86, 0.37, 3.9], [5.0, 8.87, 1.54], [1.08, 4.31, 2.49], [7.07, 2.75, 0.36], [7.07, 7.75, 5.05], [6.21, 7.0, 7.78], [6.59, 9.25, 8.73], [1.27, 8.38, 6.53], [5.43, 5.64, 1.4], [5.63, 4.5, 8.21], [4.95, 9.0, 6.88], [8.91, 2.28, 2.16], [3.19, 8.61, 5.15], [8.21, 3.2, 4.57], [6.42, 2.38, 2.71], [3.51, 1.73, 5.88], [5.71, 2.84, 5.16], [4.6, 2.48, 0.9], [0.24, 2.34, 8.99], [7.34, 1.01, 5.81], [7.6, 3.18, 7.14]]}}, "density": {"method": "It's an input.", "g_per_cm3": 2.46}, "pressure": {"method": "The static pressure at that density, in r²SCAN+rVV10 by our DFT code.", "known_error": "It was within 1.5 GPa of VASP's in 19 films. It depends on the quench, and isn't a prediction of a deposited film's stress.", "gpa": -3.2}, "thermal_conductivity": {"method": "Calculated by the harmonic theory of Allen and Feldman, in r²SCAN+rVV10 without spin, by our plane-wave PAW DFT code. That relaxed the cell's atoms again at its volume, to 0.003 eV/Å, and found its force constants by perturbation theory, at 500 eV and the k-point (¼, ¼, ¼). They were interpolated to 4×4×4 wavevectors. The long-ranged forces of the Born charges are left out in this cell, where the filled and empty levels at that k-point, which may be a defect's, lie within 0.5 eV, and the levels there are smeared by 0.05 eV. A mode's diffusivity sums its couplings to the others by the heat flux, and we gave that sum's delta function a Gaussian's standard deviation of 2.2 meV, which is four spacings of the lower half of the modes. The modes have Bose–Einstein statistics, and the structure is frozen at every temperature. Anharmonicity, the long free paths of sound waves, any electrons' heat and a film's interfaces are left out.", "known_error": "It failed its check, and can read far too low. For 17 films of silicon nitride, silicon and carbon at room temperature, it gave a median 0.7 of the measured value, and 0.4 to 1.0 for eight in ten. It told them apart no better than one constant does. Hydrogenated silicon came out at a third of the measured value, and a bulk diamond-like carbon at under a tenth. Three carbon films read 0.8 to 1.5 at room temperature, and 0.4 to 0.9 at 100 K.", "cautions": ["Some of these results are doubtful; see the notes after them."], "at_300_k_w_per_m_k": 1.83, "along_x_y_and_z_at_300_k_w_per_m_k": [2.27, 1.44, 1.8], "by_temperature_w_per_m_k": {"100 K": 0.481, "150 K": 0.879, "200 K": 1.26, "250 K": 1.58, "300 K": 1.83, "400 K": 2.2, "500 K": 2.43, "600 K": 2.58}, "notes_on_the_results": {"cautions": ["In this cell, halving or doubling the Gaussian changes the value at 100 K by 23%."]}}, "notes_on_the_results": {"remarks": ["2 of the 6 melts ended with crystallites or stacked layers, and are left out."]}, "run_times": ["r²SCAN+rVV10 relaxation, perturbation theory and Allen–Feldman sums in our DFT code (100 atoms): 344 s on 16 vCPUs (AMD EPYC)."]}